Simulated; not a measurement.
{"formula": "MoSi2", "space_group": "I4/mmm", "property": "the elastic constants, and the bulk, shear and Young's moduli", "method": {"name": "small strains, starting from the crystal as relaxed in vdW-DF-cx", "program": "VASP 6.6.1", "run_in": "vdW-DF-cx", "as_run": ["VASP strained the relaxed crystal, in vdW-DF-cx."], "in_general": "The cell is strained slightly along each independent direction, its atoms are relaxed, and the elastic constants are read from the stresses, in the ground state's own method and magnetic order. The moduli are Hill's means for a dense polycrystal at 0 K. They say how a perfect crystal gives at first, and nothing of when it yields or breaks. Our DFT code, VASP or ABINIT gives the forces and stresses, and our own scripts fit the constants to them. Outside our DFT code they also relax the atoms, and they correct VASP's stress for its cutoff."}, "notes": ["VASP strained the relaxed crystal, in vdW-DF-cx."], "structure": {"cell": {"a": 3.203, "c": 7.847}, "sites": [["Mo", "2a", 0, 0, 0], ["Si", "4e", 0, 0, 0.3352]], "relaxed_in": "vdW-DF-cx", "starting_structure": "a measured one from the Crystallography Open Database"}, "values": {"bulk_modulus_in_GPa": 214, "shear_modulus_in_GPa": 186, "Young's_modulus_in_GPa": 433}, "notes_on_the_results": {"notes": ["Elastic constants in GPa (atoms relaxed under strains of about 2%, x along a and y in the plane of a and b): C₁₁ = 406, C₁₂ = 119, C₁₃ = 92.3, C₃₃ = 510, C₄₄ = 200, C₆₆ = 198.", "A polycrystal, by Hill's mean: bulk modulus 214 GPa, shear modulus 186 GPa, Young's modulus 433 GPa, Poisson's ratio 0.16."]}, "run_times": {"this_calculation": ["The learned potential PET-OMat, finite-difference Hessian to precondition DFT's relaxation, 4 runs (3 atoms): 11 to 12 s each on 4 vCPUs (Intel Xeon), summing to 47 s.", "VASP, vdW-DF-cx relaxation in a fixed cell for the elastic constants, 4 runs (3 atoms, 23×23×23 k-mesh, 2 steps): 3.1 to 11 min each on 16 vCPUs, summing to 26 min.", "Together these used 6.9 vCPU-hours."]}}